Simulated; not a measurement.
{"formula": "Ca3Au3Zn", "space_group": "C2/m", "property": "Mössbauer parameters", "of": {"nucleus": "197Au"}, "method": {"name": "r²SCAN", "program": "dft", "known_error": "Those of linear gold(I) were 11 to 38% too small, and those of square-planar gold(III) up to 1.9 mm/s off, most of all where the measured one is near zero."}, "notes": ["Spin–orbit coupling is left out, which can move the gradients at and beside Au. In our tests it moved some heavy elements' by next to nothing, and Bi's in Bi₂Se₃ by over half.", "Where the asymmetry is near 1, the signs and Vzz's axis say little.", "The line was fitted to shifts from −1.47 to +2.45 mm/s, so one outside that range may be further off."], "values": {"sites": {"Au1": {"isomer_shift_mm_per_s": null, "quadrupole_splitting_mm_per_s": -1.4, "Vzz_1e21_V_per_m2": -11.6, "asymmetry": 0.92, "Vzz_axis": "at 57° to its shortest bond (to Zn)"}, "Au2": {"isomer_shift_mm_per_s": null, "quadrupole_splitting_mm_per_s": 1.31, "Vzz_1e21_V_per_m2": 11.8, "asymmetry": 0.5, "Vzz_axis": "along b"}, "Au3": {"isomer_shift_mm_per_s": null, "quadrupole_splitting_mm_per_s": -1.55, "Vzz_1e21_V_per_m2": -13.0, "asymmetry": 0.9, "Vzz_axis": "at 17° to its shortest bond (to Zn)"}}}, "structure": {"cell": {"a": 11.01, "b": 4.279, "c": 15.007, "beta": 109.55}, "sites": [["Ca", "4i", 0.0264, 0, 0.3863], ["Ca", "4i", 0.1047, 0, 0.9216], ["Ca", "4i", 0.2435, 0, 0.2316], ["Au", "4i", 0.3623, 0, 0.4539], ["Au", "4i", 0.3833, 0, 0.9223], ["Au", "4i", 0.4685, 0, 0.762], ["Zn", "4i", 0.2672, 0, 0.603]], "relaxed_in": "r²SCAN", "starting_structure": "a calculated one from the Alexandria database"}, "ground_state": {"method": "r²SCAN", "program": "dft", "energy_above_hull_meV_per_atom": 22, "magnetic_order": "none"}, "notes_on_the_results": {"notes": ["The parameters are for atoms at rest. Velocities are for the γ ray of 77.3 keV. The splitting has the sign of eQVzz, for the ground level's tabulated quadrupole moment Q of +547 mb (Stone, IAEA, INDC(NDS)-0833, 2021). A site's number counts its element's sites in the structure's order.", "At Au1 the isomer shift comes out as +5.55 mm/s.", "At Au2 the isomer shift comes out as +6.36 mm/s.", "At Au3 the isomer shift comes out as +6.30 mm/s.", "By Löwdin's projections in the DFT code, Au1's d orbitals hold 9.73 electrons, and dxy + dx²−y² − (dxz + dyz)/2 − dz² is 0.00, with z along the axis of Vzz; Au2's d orbitals hold 9.72 electrons, and dxy + dx²−y² − (dxz + dyz)/2 − dz² is 0.00, with z along the axis of Vzz; Au3's d orbitals hold 9.72 electrons, and dxy + dx²−y² − (dxz + dyz)/2 − dz² is 0.00, with z along the axis of Vzz. These counts move charge from anions to cations, so they compare only between sites with like neighbours, and to about 0.03 electron. A positive imbalance makes Vzz more positive, but uneven p orbitals, which aren't counted, often outweigh it.", "The isomer shift is against a source in Pt, from the density at the nucleus by a straight line that is fitted to the measured shifts of 12 sites. It misses those by nearly a fifth of their range, so the shift isn't given as a value."]}, "run_times": {"this_property": ["r²SCAN single point with electric field gradients (14 atoms, 720 k-points): 42 s on 16 vCPUs (Intel Xeon).", "r²SCAN single point with electric field gradients on a coarser k-mesh as a check (14 atoms, 288 k-points): 2.2 min on 4 vCPUs (Intel Xeon).", "r²SCAN single point (14 atoms, 288 k-points): 20 s on 16 vCPUs (AMD EPYC).", "Together these used 25 vCPU-minutes."]}}